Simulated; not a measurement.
{"material": "amorphous SiO₂/largely crystalline HfO₂ with an oxide layer of 75% Ti and 25% Pr", "family": "dipole layers between amorphous silica and largely crystalline hafnia", "design": {"dopant": "Ti", "codopant": "Pr", "share": 25}, "added_cations_1e14_per_cm2": {"Pr": 1.81, "Ti": 5.44}, "method": "Learned potentials made this structure. NEP89 quenched the two films, and PET-MAD relaxed them, and then, with every mass set to 25 u, melted the middle of the stack at 5000 K, held it at 3200 K for 4.5 ps, cooled it to 1400 K in 9 ps and then to 100 K, and relaxed it. r²SCAN in our DFT code at 500 eV (PAW, Γ point, dipole correction) then relaxed it for up to 12 steps, towards 0.12 eV/Å. Atoms tagged 0 stayed where the potentials put them, and those tagged 2 moved as one body. The undoped stacks' and crystalline oxides' values were calculated beforehand in our DFT code, with the same PAW files. A threshold shift is the vacuum step of a blank, which is the same stack with a layer of HfO₂, less this stack's. The learned potential is poor for open 4f shells, so it melted La in place of Pr, and only the DFT relaxation tells the two apart. There Pr is trivalent, with its 4f electrons held in the core, so their levels are left out of the gap.", "check_against_measurements": "This method missed its check: for six elements, differences between mean shifts were 0.32 V off, where 0.25 was allowed and predicting no change gives 0.44. That supports a large change's direction, and not its size. The other quantities are unchecked. No measured shift was compared for Pr. Measured with Ti alone, in other stacks: about +0.25 V for 1 nm of its oxide (Maeng et al., Applied Physics Letters 96, 082905, 2010).", "limits": "There is no silicon channel, gate metal or fixed charge, and the layer was put at the interface by hand. The potentials have no explicit long-range electrostatics. PET-MAD's energies favour large dipoles more than r²SCAN's do, so it probably exaggerates differences between layers. The slab's free faces can set its gap. The melt's height is fixed by an assumed volume for each oxide, which the added thickness mostly repeats.", "note": "This is one small glass. Its step scatters from glass to glass by 0.6 to 1.2 V, depending on the layer, so only the mean of many is a prediction. A state's shares are as our DFT code divides it among the atoms, and another division would give other shares.", "caution": "Some of these results are doubtful; see the notes after them.", "zero_of_the_shifts": "The blank only adds HfO₂ to HfO₂, which should shift nothing, yet its vacuum step lies 0.26 ± 0.05 V from that of the stack with no layer, for an unknown cause. So the zero of these shifts is unsure by about that much, and those from the blank were mostly more negative than the measured ones. This layer's mean shift is negative from the blank and positive from the stack with no layer, so the calculation doesn't show which way it moves a threshold.", "threshold_shift_of_all_cells_V": {"mean": -0.144, "standard_error": 0.068, "cells": 127, "mean_from_the_stack_with_no_layer": 0.122}, "r2SCAN": {"vacuum_step_hafnia_less_silica_eV": -0.729, "slab_gap_eV": 2.712, "highest_filled_state_shares": {"Si": 0.0, "O": 0.96, "Hf": 0.04, "Pr": 0.0, "Ti": 0.0}, "lowest_empty_state_shares": {"Si": 0.0, "O": 0.22, "Hf": 0.04, "Pr": 0.01, "Ti": 0.73}, "threshold_shift_V": -1.188, "largest_force_left_eV_per_angstrom": 0.083, "dopants": {"Pr": {"effective_coordination_number": 5.47, "oxygen_bond_angstrom": 2.443, "share_of_its_oxygens_on_Si": 0.36, "share_of_its_oxygens_on_Hf": 0.64}, "Ti": {"effective_coordination_number": 4.55, "oxygen_bond_angstrom": 1.889, "share_of_its_oxygens_on_Si": 0.35, "share_of_its_oxygens_on_Hf": 0.62}}, "Si_O_Si_bridges": 42, "oxygens_on_one_Si": 12, "O_O_bonds": 0}, "structure_from_the_learned_potentials": {"cell_angstrom": [10.5, 10.5, 29.0], "elements": "Si Si O O Si O Si O O O O O Si O O O Si O O O O Si O O Si O O O O O Si O O O O O O Si O O Si O O O Si O O O O O O Si O Si O O O Si O Si Si O Si Si Si Si Si O Si O Si O O O O Hf O Hf O O Hf O O Hf Hf Hf O Hf Hf O Hf O O O O O O O O Hf Hf O O O Hf Hf O Hf O O O O O Hf O O Hf Hf O O O Hf O O O O O Hf O O O Hf Hf O O O O Hf Hf Hf O O O O O Pr O O O Ti Ti O O Ti Pr O O O O O Ti Ti O O O O Ti", "tags": "11101100101010010100111100111001100011101110011100100000011110100000011022212222111112112111122221212221221222112112221111211121112221221121212111111111111111111111111", "positions_angstrom": [[8.292, 7.963, 11.222], [9.574, 3.766, 11.594], [9.358, 7.703, 10.013], [8.092, 8.083, 7.734], [0.151, 2.57, 9.065], [8.989, 7.616, 12.63], [3.524, 4.917, 7.759], [3.116, 3.634, 6.815], [2.756, 0.718, 10.431], [4.098, 6.416, 5.268], [0.826, 4.256, 15.493], [0.769, 2.7, 5.838], [1.874, 0.113, 13.823], [2.774, 8.664, 6.238], [2.64, 6.227, 7.4], [7.431, 1.238, 9.822], [5.498, 5.743, 5.9], [10.461, 3.684, 10.208], [1.29, 6.825, 5.312], [4.812, 10.078, 5.832], [3.289, 8.702, 10.656], [4.252, 3.936, 13.161], [10.489, 4.689, 12.564], [4.526, 3.848, 11.57], [6.309, 0.128, 6.026], [5.06, 5.32, 7.406], [0.576, 6.927, 14.174], [5.342, 4.739, 14.1], [3.496, 4.414, 9.285], [6.863, 2.955, 7.469], [2.055, 2.389, 6.795], [5.212, 2.33, 9.281], [3.333, 0.315, 14.556], [10.346, 6.828, 7.653], [1.585, 2.335, 8.353], [8.13, 5.674, 8.747], [5.319, 10.211, 10.31], [6.704, 0.256, 10.936], [6.454, 0.952, 12.385], [6.619, 6.899, 5.844], [1.212, 0.512, 10.919], [0.082, 1.186, 9.972], [7.09, 6.923, 10.887], [3.594, 10.123, 8.267], [2.75, 7.057, 6.007], [8.228, 4.582, 11.216], [6.035, 4.743, 9.792], [7.779, 9.529, 11.286], [6.418, 1.572, 5.266], [9.166, 7.465, 5.412], [9.191, 2.396, 12.323], [3.431, 10.082, 6.66], [10.021, 4.987, 5.901], [7.791, 7.989, 6.126], [2.642, 0.963, 6.296], [6.151, 4.342, 5.292], [6.517, 0.387, 7.611], [1.987, 8.472, 11.626], [1.731, 6.896, 11.728], [3.764, 10.06, 9.877], [4.804, 3.752, 10.005], [9.66, 3.036, 7.822], [7.373, 5.462, 10.183], [9.029, 7.041, 8.573], [10.364, 6.546, 6.042], [6.956, 3.012, 5.836], [6.589, 1.735, 8.496], [8.534, 3.008, 5.439], [9.867, 3.431, 6.247], [1.259, 0.971, 12.506], [9.501, 7.317, 14.159], [7.341, 9.453, 5.573], [5.933, 7.336, 23.727], [8.325, 9.084, 21.72], [3.125, 0.335, 23.675], [3.415, 5.857, 19.553], [5.604, 2.085, 21.916], [9.742, 0.332, 22.205], [5.932, 0.336, 23.728], [3.076, 9.086, 21.718], [9.373, 4.822, 16.331], [9.088, 2.856, 15.567], [0.204, 1.022, 17.46], [10.043, 2.062, 19.155], [0.152, 5.563, 19.183], [7.077, 9.084, 23.305], [7.075, 4.191, 16.501], [6.636, 1.658, 19.928], [4.491, 7.335, 22.201], [3.385, 9.407, 18.384], [8.81, 8.993, 19.474], [8.72, 5.497, 18.201], [4.27, 2.377, 13.512], [5.604, 5.584, 21.915], [3.075, 2.086, 21.718], [0.683, 0.332, 23.731], [3.075, 5.588, 21.718], [8.259, 0.392, 15.848], [8.373, 3.836, 23.679], [7.483, 5.854, 19.707], [1.828, 5.582, 23.306], [5.932, 3.836, 23.729], [0.353, 9.084, 21.918], [4.886, 0.496, 20.076], [7.078, 5.584, 23.306], [1.828, 2.083, 23.305], [0.651, 0.618, 14.877], [7.077, 2.084, 23.306], [0.683, 3.833, 23.733], [3.124, 3.835, 23.674], [7.012, 7.8, 19.578], [5.69, 5.751, 18.611], [8.325, 2.086, 21.721], [6.954, 8.852, 16.004], [8.438, 8.865, 17.456], [3.125, 7.336, 23.677], [9.741, 7.333, 22.206], [4.492, 3.836, 22.201], [9.75, 0.31, 20.097], [1.649, 6.884, 19.654], [8.222, 1.962, 18.475], [1.954, 8.128, 17.933], [0.353, 5.583, 21.919], [6.844, 3.805, 19.78], [2.322, 2.625, 16.662], [9.451, 7.076, 20.085], [0.352, 2.083, 21.921], [10.157, 9.728, 16.582], [0.546, 6.02, 17.225], [7.196, 10.3, 19.61], [0.685, 7.333, 23.73], [1.83, 9.082, 23.305], [9.741, 3.833, 22.206], [0.836, 9.421, 10.935], [8.374, 7.335, 23.68], [8.374, 0.334, 23.678], [5.743, 2.092, 18.075], [5.388, 9.147, 19.339], [4.492, 0.336, 22.203], [7.432, 2.083, 16.573], [5.603, 9.086, 21.915], [6.152, 7.002, 15.882], [8.325, 5.587, 21.721], [9.938, 3.858, 20.13], [2.082, 9.13, 13.137], [8.805, 0.623, 13.524], [1.976, 4.466, 18.767], [4.328, 4.364, 16.809], [5.772, 1.588, 15.479], [5.177, 0.823, 13.944], [1.348, 5.703, 13.072], [2.853, 4.734, 13.42], [8.766, 6.114, 14.943], [5.691, 5.25, 15.822], [3.86, 0.774, 17.036], [3.074, 6.41, 17.505], [4.241, 3.939, 19.919], [5.726, 9.613, 17.354], [0.171, 8.957, 18.442], [4.414, 7.482, 20.113], [5.398, 3.97, 18.522], [2.152, 4.754, 16.981], [10.431, 3.464, 17.656], [1.427, 8.921, 16.206], [6.147, 9.745, 14.393], [9.158, 8.736, 14.898], [0.612, 2.419, 16.13]]}, "structure_after_r2SCAN": {"cell_angstrom": [10.5, 10.5, 29.0], "elements": "Si Si O O Si O Si O O O O O Si O O O Si O O O O Si O O Si O O O O O Si O O O O O O Si O O Si O O O Si O O O O O O Si O Si O O O Si O Si Si O Si Si Si Si Si O Si O Si O O O O Hf O Hf O O Hf O O Hf Hf Hf O Hf Hf O Hf O O O O O O O O Hf Hf O O O Hf Hf O Hf O O O O O Hf O O Hf Hf O O O Hf O O O O O Hf O O O Hf Hf O O O O Hf Hf Hf O O O O O Pr O O O Ti Ti O O Ti Pr O O O O O Ti Ti O O O O Ti", "tags": "11101100101010010100111100111001100011101110011100100000011110100000011022212222111112112111122221212221221222112112221111211121112221221121212111111111111111111111111", "positions_angstrom": [[8.249, 7.946, 11.168], [9.551, 3.778, 11.522], [9.344, 7.725, 9.988], [8.092, 8.083, 7.734], [0.147, 2.552, 9.047], [8.963, 7.456, 12.508], [3.524, 4.917, 7.759], [3.116, 3.634, 6.815], [2.745, 0.664, 10.458], [4.098, 6.416, 5.268], [0.73, 3.84, 15.361], [0.769, 2.7, 5.838], [1.756, -0.116, 13.731], [2.774, 8.664, 6.238], [2.64, 6.227, 7.4], [7.411, 1.25, 9.834], [5.498, 5.743, 5.9], [10.453, 3.688, 10.155], [1.29, 6.825, 5.312], [4.812, 10.078, 5.832], [3.332, 8.639, 10.582], [4.163, 3.726, 13.117], [10.538, 4.581, 12.518], [4.448, 3.715, 11.531], [6.309, 0.128, 6.026], [5.06, 5.32, 7.406], [0.544, 6.77, 14.034], [5.311, 4.467, 14.021], [3.496, 4.424, 9.281], [6.863, 2.955, 7.469], [2.055, 2.389, 6.795], [5.179, 2.304, 9.224], [3.177, 0.101, 14.492], [10.346, 6.828, 7.653], [1.585, 2.335, 8.353], [8.13, 5.674, 8.747], [5.321, 10.213, 10.328], [6.715, 0.247, 10.948], [6.474, 0.888, 12.421], [6.619, 6.899, 5.844], [1.174, 0.414, 10.837], [0.07, 1.147, 9.909], [7.01, 6.967, 10.788], [3.594, 10.123, 8.267], [2.75, 7.057, 6.007], [8.265, 4.707, 11.222], [6.044, 4.671, 9.83], [7.799, 9.525, 11.281], [6.418, 1.572, 5.266], [9.166, 7.465, 5.412], [9.113, 2.389, 12.134], [3.431, 10.082, 6.66], [10.021, 4.987, 5.901], [7.791, 7.989, 6.126], [2.642, 0.963, 6.296], [6.151, 4.342, 5.292], [6.517, 0.387, 7.611], [1.977, 8.354, 11.454], [1.73, 6.773, 11.506], [3.777, 10.038, 9.87], [4.782, 3.707, 9.983], [9.66, 3.036, 7.822], [7.344, 5.48, 10.165], [9.029, 7.041, 8.573], [10.364, 6.546, 6.042], [6.956, 3.012, 5.836], [6.589, 1.735, 8.496], [8.534, 3.008, 5.439], [9.867, 3.431, 6.247], [1.095, 0.778, 12.448], [9.441, 7.064, 14.014], [7.341, 9.453, 5.573], [5.695, 6.949, 23.517], [8.088, 8.698, 21.51], [2.888, -0.052, 23.465], [3.174, 5.488, 19.361], [5.366, 1.699, 21.706], [9.505, -0.055, 21.995], [5.695, -0.05, 23.517], [2.838, 8.7, 21.508], [9.23, 4.472, 16.091], [8.954, 2.45, 15.27], [0.05, 0.655, 17.348], [9.853, 1.678, 18.999], [-0.048, 5.177, 18.936], [6.839, 8.698, 23.095], [7.016, 3.85, 16.277], [6.426, 1.264, 19.749], [4.253, 6.949, 21.99], [3.21, 9.005, 18.182], [8.603, 8.611, 19.289], [8.555, 5.169, 17.954], [4.079, 2.161, 13.414], [5.366, 5.198, 21.705], [2.837, 1.7, 21.508], [0.446, -0.054, 23.521], [2.837, 5.202, 21.508], [8.062, 0.059, 15.699], [8.136, 3.45, 23.469], [7.314, 5.481, 19.473], [1.591, 5.196, 23.095], [5.695, 3.45, 23.519], [0.116, 8.698, 21.707], [4.658, 0.12, 19.856], [6.84, 5.198, 23.096], [1.591, 1.697, 23.095], [0.505, 0.331, 14.766], [6.84, 1.698, 23.096], [0.445, 3.447, 23.523], [2.886, 3.449, 23.464], [6.801, 7.407, 19.38], [5.582, 5.361, 18.287], [8.087, 1.7, 21.511], [6.788, 8.587, 15.794], [8.223, 8.556, 17.299], [2.887, 6.949, 23.466], [9.503, 6.946, 21.996], [4.254, 3.45, 21.991], [9.528, -0.076, 19.904], [1.431, 6.5, 19.438], [8.026, 1.566, 18.327], [1.759, 7.762, 17.718], [0.115, 5.197, 21.709], [6.64, 3.438, 19.586], [2.178, 2.234, 16.606], [9.242, 6.678, 19.875], [0.115, 1.697, 21.71], [9.963, 9.39, 16.456], [0.385, 5.641, 16.992], [6.978, 9.914, 19.438], [0.447, 6.947, 23.52], [1.592, 8.696, 23.094], [9.503, 3.446, 21.996], [0.862, 9.318, 10.732], [8.136, 6.949, 23.47], [8.137, -0.053, 23.468], [5.555, 1.739, 17.894], [5.187, 8.755, 19.146], [4.255, -0.05, 21.992], [7.296, 1.759, 16.432], [5.366, 8.7, 21.705], [6.081, 6.703, 15.72], [8.087, 5.201, 21.51], [9.715, 3.503, 19.922], [1.995, 8.944, 12.992], [8.857, 0.693, 13.481], [1.781, 4.08, 18.519], [4.166, 4.004, 16.622], [5.628, 1.315, 15.369], [5.064, 0.604, 13.828], [1.393, 5.636, 12.908], [2.828, 4.622, 13.43], [8.737, 5.781, 14.688], [5.605, 4.96, 15.744], [3.73, 0.39, 16.888], [2.912, 6.066, 17.31], [4.039, 3.606, 19.74], [5.553, 9.269, 17.173], [-0.028, 8.555, 18.266], [4.226, 7.065, 19.897], [5.205, 3.598, 18.355], [2.071, 4.387, 16.749], [10.138, 3.079, 17.46], [1.239, 8.614, 16.03], [5.826, 9.462, 14.239], [9.003, 8.42, 14.802], [0.489, 2.062, 16.037]]}, "notes_on_the_results": {"known_limit": "Where our DFT code holds a lanthanide's 4f shell in the core, it uses pslibrary's PAW files with an added f projector. That projector was set by agreement with VASP, so a repeat in VASP isn't wholly independent. "}, "run_times": ["melt and quench of 2 cells with the learned potential PET-MAD, 64 runs (167 atoms): 2,218 to 6,392 s each on 4 vCPUs (AMD EPYC, Intel Xeon).", "r²SCAN relaxation in our DFT code, 128 runs (167 atoms): 130 to 1,013 s each on 16 vCPUs (AMD EPYC, Intel Xeon).", "HSE06 single point in our DFT code, 4 runs (167 atoms): 500 to 757 s each on 16 vCPUs (AMD EPYC)."]}